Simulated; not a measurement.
{"series": "Core levels after a step on bare Co(0001): MoO₂Cl₂ loses one Cl after another, the first as it arrives from the gas", "what_changes": "the number of ligands already lost", "about": "These values are gathered from the members' own records, and the series may have further members that aren't given here. A pair of members is compared in the methods that have both. The methods disagree on it if two put it in opposite orders, each by more than any stated margin, and it's otherwise too close to tell if one is within that margin. Signs are counted likewise. A percentage is null where the mean size is within the margin. Agreement between methods doesn't show that they're right.", "quantities": [{"quantity": "Mo 3d5/2 binding energy from the Fermi level, in eV", "methods_and_checks": ["Plane-wave PAW DFT in VASP 6.6.1, as the difference of total energies with and without a core hole, corrected on a surface for the hole's periodic images. Each functional takes the same structure, which r²SCAN+rVV10 in our DFT code relaxed, mostly from a learned potential's proposal. Each element's binding energies are tied to one measured line, so the functionals' agreement on their size shows little, and it's their changes between members that test them. The runs have a frozen core, and on our test molecules r²SCAN's 2p shifts of Al, Si, P and S were on average 6 to 7% larger than all-electron PySCF's, by up to 0.6 eV, and some metals' were off by as large a share or more. A small shift whose initial- and final-state parts nearly cancel can be off by a larger one. A member with unlike atoms of an element gives the sort that its note names. Unless the quantity names an element, that atom can be of another element from one member to the next, as the one that binds comes first. Outside metals each face has its own zero, its vacuum level, so a change of binding energy between faces includes that of their potentials, and spectra wouldn't show it as it stands. Members can differ in their site and coverage, and their own records have the known errors."], "members": [{"member": "0", "note": "3d5/2 of Mo in ClMoO2, bonded to 2 O and Cl, and to Co of the surface; its own record has a doubt; its sort is unchecked against measurements", "r²SCAN": 229.28, "RPBE": 229.24, "PBEsol": 229.23}, {"member": "1", "note": "3d5/2 of Mo in MoO2, bonded to 2 O, and to 3 Co of the surface; its sort is unchecked against measurements", "r²SCAN": 228.46, "RPBE": 228.43, "PBEsol": 228.45}], "agreement": {"margin": 0.1, "all methods": {"on_each_member's_sign": {"agree": 2, "disagree": 0}, "on_each_pair's_order": {"agree": 1, "disagree": 0}}, "RPBE against r²SCAN": {"on_each_member's_sign": {"agree": 2, "disagree": 0}, "on_each_pair's_order": {"agree": 1, "disagree": 0}, "mean_difference": -0.035, "mean_absolute_difference_as_percent_of_the_mean_size": 0.0, "mean_absolute_difference_in_changes_between_members_as_percent_of_their_mean_size": 1.2}, "PBEsol against r²SCAN": {"on_each_member's_sign": {"agree": 2, "disagree": 0}, "on_each_pair's_order": {"agree": 1, "disagree": 0}, "mean_difference": -0.03, "mean_absolute_difference_as_percent_of_the_mean_size": 0.0, "mean_absolute_difference_in_changes_between_members_as_percent_of_their_mean_size": 4.9}}}, {"quantity": "Cl 2p3/2 binding energy from the Fermi level, in eV", "methods_and_checks": ["Plane-wave PAW DFT in VASP 6.6.1, as the difference of total energies with and without a core hole, corrected on a surface for the hole's periodic images. Each functional takes the same structure, which r²SCAN+rVV10 in our DFT code relaxed, mostly from a learned potential's proposal. Each element's binding energies are tied to one measured line, so the functionals' agreement on their size shows little, and it's their changes between members that test them. The runs have a frozen core, and on our test molecules r²SCAN's 2p shifts of Al, Si, P and S were on average 6 to 7% larger than all-electron PySCF's, by up to 0.6 eV, and some metals' were off by as large a share or more. A small shift whose initial- and final-state parts nearly cancel can be off by a larger one. A member with unlike atoms of an element gives the sort that its note names. Unless the quantity names an element, that atom can be of another element from one member to the next, as the one that binds comes first. Outside metals each face has its own zero, its vacuum level, so a change of binding energy between faces includes that of their potentials, and spectra wouldn't show it as it stands. Members can differ in their site and coverage, and their own records have the known errors."], "members": [{"member": "0", "note": "2p3/2 of Cl, bonded to 3 Co of the surface; its sort is unchecked against measurements", "r²SCAN": 198.61, "RPBE": 198.68, "PBEsol": 198.7}, {"member": "1", "note": "2p3/2 of Cl, bonded to 3 Co of the surface; its sort is unchecked against measurements", "r²SCAN": 198.6, "RPBE": 198.68, "PBEsol": 198.69}], "agreement": {"margin": 0.1, "all methods": {"on_each_member's_sign": {"agree": 2, "disagree": 0}, "on_each_pair's_order": {"agree": 0, "disagree": 0, "too_close_to_tell": 1}}, "RPBE against r²SCAN": {"on_each_member's_sign": {"agree": 2, "disagree": 0}, "on_each_pair's_order": {"agree": 0, "disagree": 0, "too_close_to_tell": 1}, "mean_difference": 0.075, "mean_absolute_difference_as_percent_of_the_mean_size": 0.0, "mean_absolute_difference_in_changes_between_members_as_percent_of_their_mean_size": null}, "PBEsol against r²SCAN": {"on_each_member's_sign": {"agree": 2, "disagree": 0}, "on_each_pair's_order": {"agree": 0, "disagree": 0, "too_close_to_tell": 1}, "mean_difference": 0.09, "mean_absolute_difference_as_percent_of_the_mean_size": 0.0, "mean_absolute_difference_in_changes_between_members_as_percent_of_their_mean_size": null}}}, {"quantity": "O 1s binding energy from the Fermi level, in eV", "methods_and_checks": ["Plane-wave PAW DFT in VASP 6.6.1, as the difference of total energies with and without a core hole, corrected on a surface for the hole's periodic images. Each functional takes the same structure, which r²SCAN+rVV10 in our DFT code relaxed, mostly from a learned potential's proposal. Each element's binding energies are tied to one measured line, so the functionals' agreement on their size shows little, and it's their changes between members that test them. The runs have a frozen core, and on our test molecules r²SCAN's 2p shifts of Al, Si, P and S were on average 6 to 7% larger than all-electron PySCF's, by up to 0.6 eV, and some metals' were off by as large a share or more. A small shift whose initial- and final-state parts nearly cancel can be off by a larger one. A member with unlike atoms of an element gives the sort that its note names. Unless the quantity names an element, that atom can be of another element from one member to the next, as the one that binds comes first. Outside metals each face has its own zero, its vacuum level, so a change of binding energy between faces includes that of their potentials, and spectra wouldn't show it as it stands. Members can differ in their site and coverage, and their own records have the known errors."], "members": [{"member": "0", "note": "1s of O in ClMoO2, bonded to Mo, and to 2 Co of the surface; its sort is unchecked against measurements", "r²SCAN": 530.32, "RPBE": 530.44, "PBEsol": 530.64}, {"member": "1", "note": "1s of O in MoO2, bonded to Mo, and to 3 Co of the surface; its sort is unchecked against measurements", "r²SCAN": 530.31, "RPBE": 530.47, "PBEsol": 530.7}], "agreement": {"margin": 0.1, "all methods": {"on_each_member's_sign": {"agree": 2, "disagree": 0}, "on_each_pair's_order": {"agree": 0, "disagree": 0, "too_close_to_tell": 1}}, "RPBE against r²SCAN": {"on_each_member's_sign": {"agree": 2, "disagree": 0}, "on_each_pair's_order": {"agree": 0, "disagree": 0, "too_close_to_tell": 1}, "mean_difference": 0.14, "mean_absolute_difference_as_percent_of_the_mean_size": 0.0, "mean_absolute_difference_in_changes_between_members_as_percent_of_their_mean_size": null}, "PBEsol against r²SCAN": {"on_each_member's_sign": {"agree": 2, "disagree": 0}, "on_each_pair's_order": {"agree": 0, "disagree": 0, "too_close_to_tell": 1}, "mean_difference": 0.355, "mean_absolute_difference_as_percent_of_the_mean_size": 0.1, "mean_absolute_difference_in_changes_between_members_as_percent_of_their_mean_size": null}}}, {"quantity": "shift from the substrate's own line, of a surface atom that the species has changed, in eV", "methods_and_checks": ["Plane-wave PAW DFT in VASP 6.6.1, as the difference of total energies with and without a core hole, corrected on a surface for the hole's periodic images. Each functional takes the same structure, which r²SCAN+rVV10 in our DFT code relaxed, mostly from a learned potential's proposal. Each element's binding energies are tied to one measured line, so the functionals' agreement on their size shows little, and it's their changes between members that test them. The runs have a frozen core, and on our test molecules r²SCAN's 2p shifts of Al, Si, P and S were on average 6 to 7% larger than all-electron PySCF's, by up to 0.6 eV, and some metals' were off by as large a share or more. A small shift whose initial- and final-state parts nearly cancel can be off by a larger one. A member with unlike atoms of an element gives the sort that its note names. Unless the quantity names an element, that atom can be of another element from one member to the next, as the one that binds comes first. Outside metals each face has its own zero, its vacuum level, so a change of binding energy between faces includes that of their potentials, and spectra wouldn't show it as it stands. Members can differ in their site and coverage, and their own records have the known errors."], "members": [{"member": "0", "note": "2p3/2 of surface Co bonded to 9 Co, and to O of the species; its own record has a doubt; its sort is unchecked against measurements", "r²SCAN": -0.09, "RPBE": -0.18, "PBEsol": -0.18}, {"member": "1", "note": "2p3/2 of surface Co bonded to 9 Co, and to O and Mo of the species; its own record has a doubt; its sort is unchecked against measurements", "r²SCAN": -0.01, "RPBE": -0.08, "PBEsol": -0.09}], "agreement": {"margin": 0.1, "all methods": {"on_each_member's_sign": {"agree": 0, "disagree": 0, "too_close_to_tell": 2}, "on_each_pair's_order": {"agree": 0, "disagree": 0, "too_close_to_tell": 1}}, "RPBE against r²SCAN": {"on_each_member's_sign": {"agree": 0, "disagree": 0, "too_close_to_tell": 2}, "on_each_pair's_order": {"agree": 0, "disagree": 0, "too_close_to_tell": 1}, "mean_difference": -0.08, "mean_absolute_difference_as_percent_of_the_mean_size": null, "mean_absolute_difference_in_changes_between_members_as_percent_of_their_mean_size": null}, "PBEsol against r²SCAN": {"on_each_member's_sign": {"agree": 0, "disagree": 0, "too_close_to_tell": 2}, "on_each_pair's_order": {"agree": 0, "disagree": 0, "too_close_to_tell": 1}, "mean_difference": -0.085, "mean_absolute_difference_as_percent_of_the_mean_size": null, "mean_absolute_difference_in_changes_between_members_as_percent_of_their_mean_size": null}}}]}